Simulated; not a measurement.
{"formula": "Sr2YAg5S6", "space_group": "C2/m", "property": "point defect", "of": {"defect": "Sr on Ag's site", "site": ["Ag", "2a", 0, 0, 0]}, "method": {"name": "DD-RSH-CAM supercell at one k-point, with the atoms held where r²SCAN left them after a search in PBEsol, and corrected for its size", "program": "VASP 6.6.1, with our DFT code for the band gap and the permittivities, and pydefect 0.10.1 for the correction"}, "notes": ["This Sr has its usual valence at a charge of +1, so at −1 the last electrons may be trapped on the host's atoms beside it. Only the nearest neighbours are listed, so longer bonds may be left out.", "The remaining notes are on the crystal's structure and ground state.", "r²SCAN puts Cu's and Ag's filled d levels too high, so such a compound's gap is typically 0.6 to 1.1 eV too narrow, and can close."], "caution": "Some of these results are doubtful; see the notes after them.", "structure": {"cell": {"a": 13.724, "b": 4.048, "c": 11.226, "beta": 96.6}, "sites": [["Ag", "2a", 0, 0, 0], ["Ag", "4i", 0.0122, 0, 0.2509], ["Ag", "4i", 0.3479, 0, 0.0415], ["Sr", "4i", 0.2568, 0, 0.6953], ["Y", "2d", 0, 0.5, 0.5], ["S", "4i", 0.1289, 0, 0.4504], ["S", "4i", 0.1579, 0, 0.1135], ["S", "4i", 0.3998, 0, 0.271]], "relaxed_in": "r²SCAN", "starting_structure": "a calculated one, made by putting other elements into a structure from the Materials Project or the Crystallography Open Database and relaxing it with the learned potential PET-OMat"}, "values": {"host_band_gap_eV": 2.76, "stable_charges": null, "transition_levels": [{"charges": "+1/-1", "above_valence_band_eV": null, "below_conduction_band_eV": null}]}, "ground_state": {"method": "r²SCAN", "program": "our DFT code", "energy_above_hull_meV_per_atom": 0, "magnetic_order": "none"}, "notes_on_the_results": {"notes": ["Charges from +1 to −1 were calculated, in a supercell of 70 atoms whose images lie 11.2 Å apart. There, at one mean-value k-point, away from Γ, VASP relaxed 13 defect structures with PBEsol, and then, with r²SCAN, the best at each charge that the defect held. A relaxation stops, often at its first step in the second functional, once it is predicted to gain under 4 meV more in the first or 8 meV in the second, and that gain is counted. One that runs out of steps may have up to 50 meV left. The size correction (after Kumagai and Oba) uses a static permittivity of 13.9 to 15.1 by axis. Of three sites it is on the one that is lowest at a charge of +1, by 0.02 and 0.37 eV in PBEsol. Its other charges were started only there, and on another site its levels may differ.", "VASP then ran DD-RSH-CAM on two of the defect's structures and on the perfect cell, with the atoms held. Those are the states that were stable in r²SCAN or might become so, and the hybrid hasn't tested any other charge. The valence-band top is the perfect cell's highest level, moved by r²SCAN's step from its k-point to the true top, and the gap of 2.8 eV is DD-RSH-CAM's by our DFT code. DD-RSH-CAM's share of exact exchange falls from 100% at short range to 16% at long range, which is the inverse of the crystal's electronic permittivity, and is half way between at 0.4 Å.", "As the Fermi level rises through the gap, the defect's charge seems to go from +1 to −1. (+1/−1) isn't settled: at a charge of 0, the search for a trapped electron found only one that has at most a quarter of its orbital on any one atom, and whose depth this method can't give. Whatever that state's energy, the charges +1 and −1 cross 2.46 eV above the valence-band top and 0.30 eV below the conduction-band bottom, so the donor level is at least that deep. The charge of −1 may not be stable at all, since the state at a charge of 0 may lie lower.", "Counting from the valence-band top, the study from r²SCAN's energies, in HSE06's gap of 2.3 eV, has (+1/−1) unsettled at 2.15 eV.", "At a charge of +1, it has 6 S at 2.93 to 3.37 Å and 7 Ag at 3.35 to 3.54 Å, where Ag had 2 S at 2.38 Å and 4 Ag at 2.80 to 2.98 Å, and lies 1.9 Å off the site, and 3 Ag atoms have moved 1.2 to 1.4 Å away from the defect's site. At a charge of −1, it has 6 S at 2.96 to 3.36 Å and 5 Ag at 3.17 to 3.34 Å, where Ag had 2 S at 2.38 Å and 4 Ag at 2.80 to 2.98 Å, and lies 1.8 Å off the site, and 2 Ag atoms have moved 1.3 to 1.4 Å off their sites.", "At a charge of −1 at least one starting structure didn't settle, or rearranged the whole cell, and is left out."], "on_the_method": {"known_error": "This sort of defect wasn't checked systematically, but donors' levels deeper than 0.1 eV were 0.4 eV from measured ones on average, and anion vacancies' 0.2 eV."}}, "run_times": {"this_property": ["Our DFT code, r²SCAN DFPT permittivity and Born charges with their ground state (14 atoms, 60 k-points, further k-points of its own for the field's response): 40 s on 16 vCPUs (AMD EPYC).", "Our DFT code, RPA@r²SCAN dielectric matrix at one q-point with its ground state (14 atoms, 3 k-points, 1,292 empty bands, 150 eV screening cutoff): 41 s on 16 vCPUs (Intel Xeon).", "Our DFT code, DD-RSH-CAM single point (14 atoms, 36 k-points): 2.1 min on 16 vCPUs (Intel Xeon).", "Our DFT code, DD-RSH-CAM's screened stand-in single point with band energies (14 atoms, 36 k-points, bands at 2 k-points): 2.7 min on 16 vCPUs (Intel Xeon).", "Our DFT code, r²SCAN single point (14 atoms, 36 k-points): 16 s on 4 vCPUs (Intel Xeon Platinum 8488C).", "Our DFT code, HSE06 single point with band energies (14 atoms, 36 k-points, bands at 2 k-points): 69 s on 16 vCPUs (AMD EPYC).", "Our DFT code, r²SCAN single point with band energies (14 atoms, 96 k-points, bands at 4 k-points): 42 s on 4 vCPUs (Intel Xeon).", "Our DFT code, r²SCAN DFPT Γ-point phonons, permittivity and Born charges with their ground state (14 atoms, 60 k-points, further k-points of its own for the field's response): 82 s on 16 vCPUs (AMD EPYC).", "pydefect, finite-size charge corrections, 18 runs: 2 to 3 s each on 4 vCPUs (AMD EPYC), summing to 39 s.", "Its runs, timed or not, include those on the perfect crystal, and the semilocal search for the defect's structures."]}}